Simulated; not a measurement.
{"formula": "NbFe4Rh", "space_group": "F-43m", "property": "band gap", "method": {"name": "HSE06, without phonons or spin–orbit coupling", "program": "dft", "known_error": "In our tests HSE06 closed several narrow gaps, of up to 0.3 eV, and an optical one of 0.75 eV. A zero can also be false where the real crystal has a lower symmetry."}, "notes": ["The remaining notes are on the crystal's structure and ground state.", "r²SCAN puts the magnetic metals Cr, Fe and Co too low in energy beside many of their compounds, so one that has been made can seem unstable, most of all where that element is among its competing phases.", "r²SCAN can give a metal moments that are too large, or that the real one lacks, and can choose the wrong order."], "caution": "The crystal's structure or ground state is in some doubt; see the notes after the results.", "structure": {"cell": {"a": 6.792}, "sites": [["Nb", "4a", 0, 0, 0], ["Fe", "16e", 0.6248, 0.6248, 0.6248], ["Rh", "4c", 0.25, 0.25, 0.25]], "relaxed_in": "r²SCAN", "starting_structure": "a calculated one from the Alexandria database"}, "values": {"band_gap_eV": 0.0}, "ground_state": {"method": "r²SCAN", "program": "dft", "energy_above_hull_meV_per_atom": 61, "band_gap_eV": 0.0, "magnetic_order": "ferrimagnetic"}, "notes_on_the_results": {"notes": ["Neither spin has a gap at the Fermi level in HSE06.", "The remaining notes are on the crystal's structure and ground state.", "The ground state leaves out spin–orbit coupling, which is strong on Rh, and can change or remove the moments, and with them the order and any gap."]}, "run_times": {"this_property": ["HSE06 single point with band energies (6 atoms, 6×6×6 k-mesh, bands at 6 k-points, spin-polarised): 41 s on 16 vCPUs (AMD EPYC).", "HSE06 single point (6 atoms, 6×6×6 k-mesh, spin-polarised): 47 s on 16 vCPUs (AMD EPYC).", "Together these used 23 vCPU-minutes."]}}